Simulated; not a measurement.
{"formula": "Bi2Se3", "space_group": "P-3m1", "property": "band gap under pressure", "method": {"name": "r²SCAN+rVV10, from cells of slightly less and more volume with the shape and atoms relaxed, at 0 K", "program": "dft", "known_error": "In our tests of r²SCAN on nine mostly stiff crystals without moments, the gap's dE/d ln V was on average 1.0 eV from the measured one and its dE/dP 7 meV per GPa, though a soft crystal's error per GPa can be many times that."}, "notes": ["Its molecules, chains or layers are only weakly bound to one another, so the modulus, and any slope per GPa, is rough.", "The remaining notes are on the crystal's structure and ground state.", "The ground state's two gaps alone don't show whether spin–orbit coupling has inverted the bands.", "Without spin–orbit coupling, the gap in r²SCAN+rVV10 of a compound of Pb, Bi or Po can be far wider than the real one, as it is in PbTe and Bi₂Te₃.", "With spin–orbit coupling a gap in r²SCAN+rVV10 is usually too narrow, unless the bands are inverted, so it needn't be nearer the real one than the gap without."], "caution": "Some of these results are doubtful; see the notes after them.", "structure": {"cell": {"a": 4.137, "c": 9.974}, "sites": [["Bi", "2d", "1/3", "2/3", 0.1941], ["Se", "1a", 0, 0, 0], ["Se", "2d", "1/3", "2/3", 0.65]], "relaxed_in": "r²SCAN+rVV10", "starting_structure": "a calculated one from the Alexandria database"}, "values": {"gap_slope_with_pressure_meV_per_GPa": -120, "gap_slope_with_log_volume_eV": 3.75, "least_direct_gap_slope_with_log_volume_eV": 3.75, "hydrostatic_bulk_modulus_GPa": 31.3}, "measured": ["Measured on Bi2Se3 (R-3m): bulk modulus 32.9 GPa (powder, equation-of-state fit).", "Measured on Bi2Se3 (rhombohedral tetradymite, R-3m): bulk modulus 53 GPa (300 K, high-pressure powder XRD)."], "ground_state": {"method": "r²SCAN+rVV10", "program": "dft", "energy_above_hull_meV_per_atom": 0, "band_gap_eV": 0.73, "band_gap_with_spin_orbit_eV": 0.11, "magnetic_order": "none"}, "notes_on_the_results": {"notes": ["With 2% less and more volume (steps of 0.02 in ln V), and the shape and atoms relaxed, the pressure changes by +0.70 and −0.56 GPa, which is a bulk modulus of 31.3 GPa. Each 1% of volume changes a by 0.19% and c by 0.62%.", "The r²SCAN+rVV10 gap changes by −77 meV when squeezed and by +72 meV when stretched, so dE/d ln V is 3.75 eV and dE/dP is −119.7 meV per GPa.", "The gap stays direct, so the least direct gap has nearly the same slope.", "Spin–orbit coupling more than halves the gap in r²SCAN+rVV10, so these values, which leave it out, may be far off.", "The remaining notes are on the crystal's structure and ground state.", "The crystal's relaxation began in space group C2/m with 5 atoms in the primitive cell, and ended within 0.03 Å of the higher symmetry of space group P-3m1."]}, "run_times": {"this_property": ["r²SCAN+rVV10 relaxation in a fixed cell, 9 runs (5 atoms, 243 k-points): from 7 s (1 step) to 19 s (4 steps) on 16 vCPUs (AMD EPYC), summing to 1.9 min.", "r²SCAN+rVV10 single point with band energies, 3 runs (5 atoms): from 14 s (144 k-points, bands at 49 k-points) to 17 s (192 k-points, bands at 68 k-points) on 4 vCPUs (AMD EPYC), summing to 47 s.", "Together these used 33 vCPU-minutes."]}}